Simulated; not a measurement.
{"material": "amorphous SiO₂/largely crystalline HfO₂ with an oxide layer of 75% Ba and 25% Sc", "family": "dipole layers between amorphous silica and largely crystalline hafnia", "design": {"dopant": "Ba", "codopant": "Sc", "share": 25}, "added_cations_1e14_per_cm2": {"Ba": 5.44, "Sc": 1.81}, "method": "Learned potentials made this structure. NEP89 quenched the two films, and PET-MAD relaxed them, and then, with every mass set to 25 u, melted the middle of the stack at 5000 K, held it at 3200 K for 4.5 ps, cooled it to 1400 K in 9 ps and then to 100 K, and relaxed it. r²SCAN at 500 eV (PAW, Γ point, dipole correction) then relaxed it for up to 12 steps, towards 0.12 eV/Å. Atoms tagged 0 stayed where the potentials put them, and those tagged 2 moved as one body. The undoped stacks' and crystalline oxides' values were calculated beforehand in the DFT code, with the same PAW files. A threshold shift is the vacuum step of a blank, which is the same stack with a layer of HfO₂, less this stack's.", "check_against_measurements": "This method missed its check: for six elements, differences between mean shifts were 0.32 V off, where 0.25 was allowed and predicting no change gives 0.44. That supports a large change's direction, and not its size. The other quantities are unchecked. No measured shift was compared for Ba. Measured with Sc alone, in other stacks: −0.05 V for a whole film of its oxide, with fixed charge taken out (Adachi et al., ECS Transactions 11(4), 157, 2007).", "limits": "There is no silicon channel, gate metal or fixed charge, and the layer was put at the interface by hand. The potentials have no explicit long-range electrostatics. PET-MAD's energies favour large dipoles more than r²SCAN's do, so it probably exaggerates differences between layers. The slab's free faces can set its gap. The melt's height is fixed by an assumed volume for each oxide, which the added thickness mostly repeats.", "note": "This is one small glass. Its step scatters from glass to glass by 0.6 to 1.2 V, depending on the layer, so only the mean of many is a prediction. A state's shares are as the DFT code divides it among the atoms, and another division would give other shares.", "zero_of_the_shifts": "The blank only adds HfO₂ to HfO₂, which should shift nothing, yet its vacuum step lies 0.26 ± 0.05 V from that of the stack with no layer, for an unknown cause. So the zero of these shifts is unsure by about that much, and those from the blank were mostly more negative than the measured ones.", "threshold_shift_of_all_cells_V": {"mean": -1.13, "standard_error": 0.088, "cells": 126, "mean_from_the_stack_with_no_layer": -0.873}, "r2SCAN": {"vacuum_step_hafnia_less_silica_eV": -2.515, "slab_gap_eV": 2.785, "highest_filled_state_shares": {"O": 0.95, "Si": 0.03, "Hf": 0.0, "Ba": 0.02, "Sc": 0.0}, "lowest_empty_state_shares": {"O": 0.42, "Si": 0.0, "Hf": 0.55, "Ba": 0.0, "Sc": 0.03}, "threshold_shift_V": 1.249, "largest_force_left_eV_per_angstrom": 0.119, "dopants": {"Ba": {"effective_coordination_number": 5.39, "oxygen_bond_angstrom": 2.694, "share_of_its_oxygens_on_Si": 0.58, "share_of_its_oxygens_on_Hf": 0.58}, "Sc": {"effective_coordination_number": 4.98, "oxygen_bond_angstrom": 2.085, "share_of_its_oxygens_on_Si": 0.45, "share_of_its_oxygens_on_Hf": 0.64}}, "Si_O_Si_bridges": 39, "oxygens_on_one_Si": 18, "O_O_bonds": 0}, "structure_from_the_learned_potentials": {"cell_angstrom": [10.5, 10.5, 29.0], "elements": "O O Si O O O O O O Si Si O Si Si Si O O O Si O O O Si O O O Si Si O O Si O O O Si O Si O O Si O O O O O Si O Si O Si Si O O Si Si Si O O O O O Si O O O O Si Si O O O O Hf O O Hf Hf O O Hf O O O Hf O O O O O O O O O Hf O O O Hf Hf O O Hf O Hf O O Hf O Hf O Hf O O O Hf O Hf Hf O O O O O Hf Hf O Hf Hf Hf Hf O O O O O O Hf O O O O Hf O O O Ba O Ba O O Ba O O O Ba O Sc O Ba Sc Ba", "tags": "01111011100000101111101111100001011011100010001001100011011011101101010121122121111122211211222211222111122221212111122222112112111111221122222211111111111111111", "positions_angstrom": [[4.499, 5.243, 7.826], [2.022, 2.032, 9.208], [7.822, 1.424, 13.497], [5.095, 7.191, 11.963], [0.446, 7.459, 13.658], [5.368, 9.921, 7.655], [7.739, 6.736, 10.971], [0.549, 10.026, 9.136], [0.059, 8.646, 11.353], [0.792, 3.009, 8.476], [7.914, 2.068, 6.202], [8.447, 5.785, 8.335], [2.76, 0.124, 5.461], [0.438, 2.083, 5.691], [7.847, 6.929, 9.319], [2.792, 8.955, 5.048], [3.179, 4.62, 15.629], [8.954, 8.158, 9.211], [3.578, 6.592, 11.506], [2.523, 7.782, 11.974], [6.686, 9.182, 11.446], [0.823, 3.657, 5.307], [2.173, 0.723, 12.673], [6.257, 0.77, 9.68], [8.77, 10.424, 10.385], [6.248, 7.024, 8.95], [1.876, 0.439, 9.597], [3.788, 9.513, 7.849], [1.086, 4.467, 7.757], [6.609, 2.054, 5.197], [2.963, 7.455, 5.879], [3.753, 6.604, 9.891], [4.731, 3.863, 5.571], [8.544, 0.109, 13.996], [5.062, 5.829, 9.25], [4.02, 1.155, 5.043], [3.734, 3.338, 16.44], [3.762, 0.796, 12.674], [7.007, 7.189, 16.094], [8.201, 5.135, 6.878], [9.337, 1.757, 5.448], [6.716, 5.608, 6.309], [6.384, 1.634, 14.29], [8.079, 3.522, 6.906], [2.84, 0.066, 7.081], [6.01, 0.874, 8.071], [1.636, 9.764, 13.387], [5.057, 2.26, 5.729], [9.622, 5.495, 6.108], [7.24, 0.123, 10.82], [6.67, 7.566, 11.861], [3.342, 8.028, 7.356], [1.396, 0.926, 5.001], [5.08, 5.308, 6.296], [1.154, 8.426, 12.537], [0.179, 6.82, 15.11], [7.493, 1.018, 7.392], [1.489, 1.899, 13.534], [5.127, 3.431, 17.302], [1.676, 6.366, 5.896], [5.608, 4.704, 10.218], [6.529, 6.528, 14.708], [10.251, 3.234, 9.638], [4.261, 6.503, 5.498], [3.215, 9.981, 9.351], [8.681, 2.808, 13.602], [0.707, 5.04, 6.245], [9.869, 9.289, 9.994], [0.707, 1.94, 7.273], [1.555, 0.593, 11.191], [5.08, 1.998, 7.342], [7.108, 7.439, 13.442], [9.084, 4.717, 22.46], [6.015, 1.034, 18.363], [2.404, 3.033, 17.321], [3.832, 2.13, 23.565], [7.332, 2.131, 23.567], [0.267, 5.05, 18.06], [5.581, 6.08, 23.94], [3.708, 6.278, 19.825], [1.903, 10.112, 20.337], [5.154, 4.743, 20.247], [10.209, 5.227, 14.989], [1.091, 4.425, 16.424], [0.328, 8.854, 22.184], [9.085, 3.275, 23.989], [3.832, 8.853, 22.181], [2.153, 4.939, 20.349], [7.746, 2.389, 16.488], [3.836, 6.131, 21.982], [6.094, 9.832, 20.261], [0.69, 10.02, 17.998], [7.326, 8.852, 22.182], [9.077, 9.966, 22.467], [7.33, 6.133, 21.982], [9.078, 0.831, 23.94], [4.325, 5.805, 17.917], [0.127, 0.5, 19.704], [5.58, 9.969, 22.47], [7.337, 3.603, 22.174], [2.081, 3.272, 23.983], [7.341, 1.03, 19.815], [10.24, 3.0, 16.501], [5.969, 1.632, 16.275], [7.341, 3.082, 19.401], [0.333, 6.134, 21.98], [5.585, 4.719, 22.458], [5.581, 0.834, 23.946], [0.329, 7.376, 23.57], [4.898, 6.823, 14.744], [3.831, 7.377, 23.57], [4.259, 8.178, 19.361], [9.076, 8.521, 23.994], [9.734, 7.613, 16.127], [0.305, 5.987, 19.862], [3.431, 8.522, 16.831], [7.587, 8.12, 20.067], [0.331, 2.13, 23.564], [2.08, 6.077, 23.936], [3.835, 3.601, 22.172], [2.08, 0.831, 23.937], [0.328, 0.882, 21.98], [9.37, 7.379, 19.46], [9.331, 3.315, 18.5], [7.327, 7.377, 23.571], [3.6, 0.158, 18.246], [3.639, 6.654, 16.225], [2.08, 9.964, 22.465], [5.321, 9.589, 18.158], [6.299, 4.643, 18.592], [7.385, 8.869, 18.25], [9.392, 4.577, 20.232], [1.889, 7.178, 19.195], [8.938, 1.231, 18.635], [3.838, 0.882, 21.983], [2.08, 8.52, 23.993], [2.396, 9.075, 18.636], [1.608, 6.546, 15.903], [7.328, 0.883, 21.983], [0.333, 3.602, 22.17], [5.578, 8.524, 23.999], [2.084, 4.716, 22.458], [9.081, 6.079, 23.938], [5.583, 3.277, 23.985], [8.111, 4.833, 17.47], [5.133, 9.605, 13.785], [6.852, 6.515, 19.109], [4.962, 3.329, 12.171], [4.045, 2.041, 15.546], [8.881, 9.989, 20.404], [1.763, 0.76, 15.849], [6.927, 4.978, 14.605], [5.88, 10.128, 16.253], [0.538, 2.36, 19.358], [3.261, 2.308, 19.757], [3.15, 5.205, 12.148], [8.327, 6.871, 17.48], [7.194, 1.262, 11.965], [0.317, 3.642, 11.937], [8.469, 3.839, 15.318], [8.786, 10.089, 16.348]]}, "structure_after_r2SCAN": {"cell_angstrom": [10.5, 10.5, 29.0], "elements": "O O Si O O O O O O Si Si O Si Si Si O O O Si O O O Si O O O Si Si O O Si O O O Si O Si O O Si O O O O O Si O Si O Si Si O O Si Si Si O O O O O Si O O O O Si Si O O O O Hf O O Hf Hf O O Hf O O O Hf O O O O O O O O O Hf O O O Hf Hf O O Hf O Hf O O Hf O Hf O Hf O O O Hf O Hf Hf O O O O O Hf Hf O Hf Hf Hf Hf O O O O O O Hf O O O O Hf O O O Ba O Ba O O Ba O O O Ba O Sc O Ba Sc Ba", "tags": "01111011100000101111101111100001011011100010001001100011011011101101010121122121111122211211222211222111122221212111122222112112111111221122222211111111111111111", "positions_angstrom": [[4.499, 5.243, 7.826], [2.064, 2.065, 9.163], [7.848, 1.671, 13.416], [5.102, 7.385, 11.899], [0.404, 7.671, 13.586], [5.368, 9.921, 7.655], [7.728, 6.866, 10.918], [0.57, 10.056, 9.017], [0.057, 8.722, 11.252], [0.792, 3.009, 8.476], [7.914, 2.068, 6.202], [8.447, 5.785, 8.335], [2.76, 0.124, 5.461], [0.438, 2.083, 5.691], [7.843, 6.988, 9.254], [2.792, 8.955, 5.048], [3.126, 4.956, 15.582], [8.959, 8.208, 9.121], [3.603, 6.734, 11.461], [2.525, 7.908, 11.926], [6.741, 9.338, 11.433], [0.823, 3.657, 5.307], [2.104, 0.874, 12.558], [6.246, 0.838, 9.675], [8.801, 10.505, 10.267], [6.254, 7.1, 8.86], [1.884, 0.466, 9.513], [3.788, 9.513, 7.849], [1.086, 4.467, 7.757], [6.609, 2.054, 5.197], [2.963, 7.455, 5.879], [3.773, 6.711, 9.845], [4.731, 3.863, 5.571], [8.608, 0.402, 13.972], [5.072, 5.916, 9.206], [4.02, 1.155, 5.043], [3.697, 3.656, 16.349], [3.69, 1.021, 12.592], [6.904, 7.459, 16.067], [8.201, 5.135, 6.878], [9.337, 1.757, 5.448], [6.716, 5.608, 6.309], [6.372, 1.864, 14.151], [8.079, 3.522, 6.906], [2.84, 0.066, 7.081], [6.01, 0.874, 8.071], [1.64, 9.914, 13.311], [5.057, 2.26, 5.729], [9.622, 5.495, 6.108], [7.305, 0.25, 10.768], [6.688, 7.72, 11.817], [3.342, 8.028, 7.356], [1.396, 0.926, 5.001], [5.08, 5.308, 6.296], [1.152, 8.583, 12.445], [0.119, 7.101, 15.054], [7.493, 1.018, 7.392], [1.376, 2.054, 13.375], [5.076, 3.73, 17.23], [1.676, 6.366, 5.896], [5.656, 4.846, 10.208], [6.461, 6.775, 14.677], [10.262, 3.225, 9.646], [4.261, 6.503, 5.498], [3.228, 9.998, 9.345], [8.658, 3.088, 13.524], [0.707, 5.04, 6.245], [9.881, 9.35, 9.882], [0.707, 1.94, 7.273], [1.516, 0.6, 11.095], [5.08, 1.998, 7.342], [7.107, 7.613, 13.404], [9.021, 5.089, 22.385], [6.028, 1.317, 18.199], [2.359, 3.309, 17.21], [3.77, 2.502, 23.49], [7.27, 2.503, 23.492], [0.242, 5.378, 18.019], [5.519, 6.451, 23.865], [3.651, 6.633, 19.749], [1.856, 10.476, 20.272], [5.112, 5.1, 20.187], [10.16, 5.509, 14.953], [1.043, 4.743, 16.384], [0.266, 9.225, 22.109], [9.022, 3.646, 23.914], [3.769, 9.224, 22.106], [2.093, 5.297, 20.285], [7.687, 2.678, 16.373], [3.774, 6.503, 21.907], [6.027, 10.199, 20.192], [0.656, 10.379, 17.929], [7.264, 9.223, 22.107], [9.014, 10.337, 22.392], [7.268, 6.504, 21.907], [9.015, 1.203, 23.864], [4.267, 6.134, 17.852], [0.074, 0.851, 19.632], [5.517, 10.341, 22.395], [7.274, 3.974, 22.098], [2.019, 3.644, 23.908], [7.271, 1.37, 19.713], [10.183, 3.328, 16.476], [5.915, 1.926, 16.122], [7.258, 3.406, 19.336], [0.27, 6.505, 21.905], [5.522, 5.091, 22.383], [5.518, 1.206, 23.871], [0.266, 7.748, 23.495], [4.835, 7.117, 14.675], [3.768, 7.749, 23.495], [4.217, 8.515, 19.306], [9.014, 8.892, 23.919], [9.654, 7.907, 16.044], [0.251, 6.341, 19.79], [3.414, 8.841, 16.792], [7.523, 8.465, 19.989], [0.268, 2.501, 23.489], [2.018, 6.449, 23.861], [3.772, 3.973, 22.097], [2.018, 1.202, 23.862], [0.266, 1.254, 21.906], [9.306, 7.722, 19.384], [9.282, 3.658, 18.448], [7.264, 7.748, 23.496], [3.564, 0.506, 18.177], [3.58, 6.974, 16.155], [2.018, 10.336, 22.39], [5.263, 9.903, 18.023], [6.237, 4.976, 18.513], [7.318, 9.201, 18.18], [9.323, 4.942, 20.176], [1.832, 7.546, 19.15], [8.897, 1.585, 18.574], [3.776, 1.254, 21.908], [2.018, 8.892, 23.918], [2.35, 9.439, 18.582], [1.543, 6.868, 15.872], [7.265, 1.254, 21.908], [0.27, 3.974, 22.095], [5.515, 8.895, 23.924], [2.022, 5.088, 22.383], [9.018, 6.451, 23.863], [5.52, 3.648, 23.91], [8.066, 5.146, 17.429], [5.091, 9.815, 13.634], [6.804, 6.847, 19.035], [4.942, 3.423, 12.071], [4.009, 2.399, 15.4], [8.828, 10.338, 20.328], [1.746, 1.059, 15.711], [6.832, 5.218, 14.621], [5.785, 10.421, 16.116], [0.491, 2.714, 19.318], [3.195, 2.679, 19.663], [3.19, 5.351, 12.121], [8.267, 7.184, 17.419], [7.297, 1.43, 11.872], [0.266, 3.914, 11.89], [8.437, 4.12, 15.235], [8.761, 10.415, 16.316]]}, "run_times": ["melt and quench of 2 cells with the learned potential PET-MAD, 64 runs (161 atoms): 2,143 to 4,355 s each on 4 vCPUs (AMD EPYC, Intel Xeon).", "r²SCAN relaxation, 127 runs (161 atoms): 105 to 1,159 s each on 16 vCPUs (AMD EPYC, Intel Xeon).", "HSE06 single point, 4 runs (161 atoms): 403 to 1,160 s each on 16 vCPUs (AMD EPYC, Intel Xeon)."]}